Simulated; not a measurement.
{"formula": "LaZrTaIr2", "space_group": "I-4m2", "property": "optical response and colour of a metal", "method": {"name": "r²SCAN", "program": "dft", "known_error": "In our tests on 21 metals, its reflectance near 633 nm missed the measured one by 4 percentage points in the median, but by 19 to 28 in copper, TiN and AuAl₂, and in an earlier test by 38 in VN."}, "notes": ["The spectrum is that of independent particles, without local fields or spin–orbit coupling. The free electrons' damping isn't calculated, but taken as 0.1 eV. The transitions between bands are smeared by 0.1 eV, and their lifetimes, which would smooth peaks and dips, are left out.", "A reflectance is a flat surface's at normal incidence, and the colour is that of its mirror reflection in daylight. They and ε are means over polarisations. The film is free-standing and has that mean ε, and the sunlight is AM1.5G. The sphere is far smaller than the wavelength, and a value for a range is a mean over photon energy. The dip is the lowest clear local minimum from 390 to 750 nm, and its place is only rough.", "r²SCAN misplaces the f levels of La, so the transitions from or to them are unreliable.", "The lowest plasmon is taken as the first energy at which ε₁ rises through zero with an ε₂ under 2, or under 5 if that zero is sharp. The strongest peak of energy loss can lie far higher. Over 8 eV ε₁ often grazes zero, so the plasmon can be many eV wide, and another zero could have counted. Its energy hasn't been tested against measurement."], "structure": {"cell": {"a": 4.524, "c": 10.712}, "sites": [["La", "2a", 0, 0, 0], ["Zr", "2c", 0, 0.5, 0.25], ["Ta", "2d", 0, 0.5, 0.75], ["Ir", "4e", 0, 0, 0.3756]], "relaxed_in": "r²SCAN", "starting_structure": "a calculated one from the Alexandria database"}, "values": {"unscreened_plasma_energy_of_free_electrons_eV": 4.03, "least_unscreened_plasma_energy_over_polarisations_eV": 2.87, "polarisation_of_plasmon_and_onset": "across c", "lowest_plasmon_eV": 13.12, "interband_onset_eV": null, "reflectance_percent": {"450 nm": 43, "550 nm": 50, "633 nm": 52, "650 nm": 52}, "permittivity_at_633_nm": {"ε1": 2.4, "ε2": 22}, "dip_in_reflectance": {"wavelength_nm": 420, "reflectance_percent": 40}, "interband_ε2": {"0.5 eV": 33, "0.75 eV": 30, "1 eV": 23, "1.25 eV": 23, "1.5 eV": 21, "2 eV": 21, "3 eV": 11, "5 eV": 13}, "colour_CIELAB": {"L*": 76, "a*": -2, "b*": 6, "C*": 7}, "sunlight_absorbed_by_an_opaque_piece_percent": 47, "daylight_through_a_10_nm_film_percent": 24, "width_of_hyperbolic_range_eV": 0.0, "absorption_of_a_small_sphere_in_water_um2_per_um3": {"400 to 700 nm": 14, "700 to 1350 nm": 6.1}, "mean_interband_ε2_from_800_to_2500_nm": 25}, "ground_state": {"method": "r²SCAN", "program": "dft", "energy_above_hull_meV_per_atom": 7, "magnetic_order": "none"}, "notes_on_the_results": {"notes": ["The free electrons' plasma energy is 4.03 eV (4.5 across c and 2.9 along c). The plasmon is given for light polarised across c, where the crystal conducts best. That polarisation's ε₁ first rises through zero at 1.54 eV, but with an ε₂ of 15 that is too damped to count as a plasmon. The lowest zero that is sharp, or has little loss, is the plasmon at 13.12 eV.", "Up to 8 eV, the mean ε₂ of the transitions between bands has a local peak of 14 at 5.2 eV. For light polarised across c, the ε₂ of the transitions between bands is already over 1 at 0.3 eV, the lowest energy that is looked at, so no onset is given. A clear window, in which it stays under 1 just above the plasmon, is looked for only where the plasmon lies under 5 eV.", "At 633 nm, by axis, ε is 2.9 + 16i across c and 1.5 + 34i along c. Depending on the polarisation, it reflects 47% across c and 61% along c, a contrast of 14 points.", "The absorption of a small sphere of it in water has no strong, clear peak between 0.5 and 5 eV, but rises to 37 μm² per μm³ by 5 eV. The sphere's plasmon needs ε₁ near −3.5 and a small ε₂.", "From 2.01 eV to 2.94 eV, ε₁ is negative for one polarisation and positive for another, and that is the widest of several such stretches. But to count as hyperbolic it has to be larger in size than ε₂ in both, and no such range is 0.05 eV wide. Within that stretch it comes nearest at 2.71 eV, where ε is 4.1 + 11i across c and −4.5 + 12i along c."]}, "run_times": {"this_property": ["r²SCAN single point with independent-particle optics (5 atoms, 512 k-points, 100 bands, k·p interpolation between the k-points): 73 s on 4 vCPUs (AMD EPYC)."]}}